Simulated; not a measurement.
{"formula": "EuInBr3", "space_group": "Cmcm", "property": "effective masses", "method": {"name": "r²SCAN+rVV10 without spin–orbit coupling or phonons, as the bare bands' conductivity masses, averaged over each edge's carriers at 300 K", "program": "The DFT code and BoltzTraP2 26.3.1", "known_error": "We have no test on magnets or on bands as narrow as its holes', whose masses depend strongly on the functional, and whose real carriers often hop as small polarons."}, "notes": ["A carrier's mass is the harmonic mean over directions.", "The distance to the next band is the least at one k-point, among the states within 0.1 eV of the edge.", "A density-of-states mass is that of one band with both spins which would hold as many carriers.", "Spin–orbit coupling on its heavy atoms can change the masses markedly.", "The moments are held in their order, which a real crystal may have lost at 300 K. Another order, even of nearly the same energy, can halve or double a heavy mass.", "Values are capped at 50 mₑ. A heavier mass is only rough, and the interpolation's noise can make it far too light.", "r²SCAN+rVV10 puts europium's filled 4f states too high, so the holes here may be theirs where a real crystal's aren't.", "Coordinates of k are in the reciprocal axes of the conventional cell.", "The remaining notes are on the crystal's structure and ground state.", "r²SCAN can make the volume of a compound of divalent Eu 5% too small.", "r²SCAN puts europium's filled 4f states too high, so the real gap may be much wider than r²SCAN's.", "r²SCAN+rVV10 can choose the wrong magnetic order, or give one to a crystal that really has none."], "caution": "Some of these results are doubtful; see the notes after them.", "structure": {"cell": {"a": 4.406, "b": 13.884, "c": 11.041}, "sites": [["Eu", "4a", 0, 0, 0], ["In", "4c", 0, 0.2526, 0.25], ["Br", "4c", 0, 0.9198, 0.25], ["Br", "8f", 0, 0.3589, 0.5532]], "relaxed_in": "r²SCAN+rVV10", "starting_structure": "a calculated one from the Alexandria database"}, "values": {"electron_mass_mₑ": 0.47, "electron_masses_by_direction_mₑ": {"along a": 0.39, "along b": 0.48, "along c": 0.58}, "electron_density_of_states_mass_mₑ": 0.29, "effective_density_of_conduction_states_at_300_K_per_cm3": 3.9e+18, "conduction_bottom_at": "zone-boundary point k = (0, 1, 0)", "distance_to_the_next_conduction_band_of_its_spin_eV": 0.64, "distance_to_the_conduction_bottom_of_the_other_spin_eV": 0.17, "hole_mass_mₑ": 30, "hole_masses_by_direction_mₑ": {"along a": 16, "along c": 27, "along b": "over 50"}, "hole_density_of_states_mass_mₑ": 25, "effective_density_of_valence_states_at_300_K_per_cm3": 3.2e+21, "valence_top_at": "Γ", "distance_to_the_next_valence_band_of_its_spin_eV": 0.0, "distance_to_the_valence_top_of_the_other_spin_eV": 2.43}, "ground_state": {"method": "r²SCAN+rVV10", "program": "dft", "energy_above_hull_meV_per_atom": 42, "magnetic_order": "ferromagnetic", "kind_of_order_is_decided_in_this_method": false}, "notes_on_the_results": {"notes": ["The valence band comes within 0.02 eV of its top at the zone-boundary point k = (0, 1, 0) too.", "Holes, whose edge lies at Γ: 16.2 mₑ along a, 26.6 along c and 670 along b, with a harmonic mean of 29.8. Their band comes within 0.02 eV of that edge at the zone-boundary point k = (0, 1, 0), where the gap counts as direct. Their density-of-states mass, that of one band with both spins which would hold as many carriers as all their valleys do, is 25.2 mₑ. Two bands of one spin meet at the edge, to within 5 meV. The other spin's edge lies about 2.43 eV lower.", "The gap of these bands, 0.57 eV, is well under HSE06's, 2.53, so their edges may be other states than the real ones, or have other shapes.", "The remaining notes are on the crystal's structure and ground state.", "The magnetic order is undecided, since the lowest states are too close to rank with confidence.", "The gap depends on the order: in r²SCAN+rVV10 and on the same k-points, another state, with opposed spins and no net moment, has a gap that is 0.08 eV wider."]}, "run_times": {"this_property": ["r²SCAN+rVV10 single point with band energies, 7 runs (10 atoms, 160 k-points, spin-polarised): from 15 s (bands at 1 k-point) to 53 s (bands at 320 k-points) on 16 vCPUs (Intel Xeon), summing to 3.9 min.", "BoltzTraP2, band interpolation and Boltzmann transport (10 atoms, 17 bands, 323 irreducible k-points): 19 s on 4 vCPUs (Intel Xeon).", "Together these used 64 vCPU-minutes."]}}